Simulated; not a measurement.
{"reaction": "[Au(H₂O)₄]³⁺ + C₃H₄N₂ ⇌ [Au(C₃H₄N₂)(H₂O)₃]³⁺ + H₂O", "what": "Binding of C₃H₄N₂, to give Au(III) with 1 × pyrazole, at a net charge of +3", "ligand": {"name": "pyrazole", "as_a_neutral_molecule": "C₃H₄N₂", "SMILES_without_its_movable_protons,_and_with_its_donors_numbered": "c1cc[n-:1][n:2]1"}, "about": "An equilibrium in water at 25 °C and infinite dilution, of the sort that decides what wet etches, cleans and polishes dissolve and keep in solution. A complex here has one central atom, and is given in its lowest form found, with whatever number of bound waters that has. Ions and ligands are crossed to fill series, so many of these species would really precipitate, polymerise or react further, or form too slowly to be seen, and none of that is considered.", "series": ["Binding of C₃H₄N₂, to give M(III) with 1 × pyrazole, at a net charge of +3", "Binding of L, with a charge of 0, to give Au(III) with 1 × L, at a net charge of +3", "Binding of C₃H₄N₂, to give Au(III) with n × pyrazole, at a net charge of +3"], "method": {"solvent": "There are two models of the water, both inside a continuum. The fuller one gives each solute 12 explicit outer waters, beyond any that are bound to its centre. The other has no outer waters. The continuum has no hydrogen bonds, and hydrates small or highly charged ions too weakly, so without outer waters a reaction that neutralises charge is often too favourable by many powers of ten.", "structures": "The learned potential OrbMol-v2, with a cheap continuum and corrections from DFT, searched the number of bound waters, the donors, the protons' places, the shape and the conformation. The lowest forms were then relaxed in B3LYP-D4 by PySCF, in C-PCM water with SMD's radii, with def2-SVP on H to F, def2-TZVP on heavier atoms (less the main groups' f functions), and diffuse functions on N, chalcogens and halogens. They were ranked by their free energy in ωB97M-V, the main method, less 8 kJ/mol for each bound water, which is our estimate of its gain from outer waters. The lowest was given outer waters, as were any close second and any likely form with one or two more bound waters, which may last only among outer ones. The lowest of those was then taken, by that method and the potential's vibrations, or by DFT's own where those were in doubt. It's used in every method. The model with no outer waters uses the form from which that cluster was begun, which needn't be its own lowest. Except under its clusters, a species is described below as it is with no outer waters.", "outer_waters": "The learned potential searched about 250 arrangements of the outer waters on that form, and B3LYP-D4 relaxed the whole of the likeliest cluster in which the solute keeps its protons and ligands. Its vibrations are from one-sided differences of DFT's forces, less the potential's estimate of their anharmonic error. A solute X has the chemical potential of X(H₂O)₁₂, less that of (H₂O)₁₂ at a twelfth of the liquid's concentration. One minimum so stands for the liquid's many arrangements. Bound waters may come off as it relaxes, which leaves more than 12 outer ones, and those further ones are subtracted at water's own chemical potential. The solute's conformation isn't searched again among the waters, so it may keep an inner hydrogen bond that they would really open. A free ligand, or an ion with only water's ligands, usually has the mean of two or three independent searches. Any CCSD(T) value with outer waters is ωB97M-V's, plus what CCSD(T) changes in the reaction without them, in which each proton is for this counted as H₃O⁺ less H₂O. There is none if a species has another form among the waters.", "free_energies": "All methods share the terms for nuclear motion: a rigid rotor with B3LYP-D4's unscaled harmonic vibrations, from differences of its forces, with Grimme's free-rotor entropy for modes under about 100 cm⁻¹. Small imaginary wavenumbers, which waters' nearly free turns often give, count as real. The terms include the spin's multiplicity and the symmetry number, which for a complex and its clusters is that of its donors on the nearest ideal polyhedron, halved if it's chiral and its ligand isn't. A linear complex has the whole molecule's, if that is larger. Other forms, conformers and orbital degeneracy aren't counted. Solutes are at 1 mol/L, and water is the pure liquid.", "energies": "Final energies are single points by PySCF, in the def2-TZVPD basis with density fitting, in SMD's continuum of water at 25 °C, with SMD18's radii for Br and I and at least 2 Å for each metal. Elements past Kr have def2's scalar-relativistic core potentials, and there is no other relativity, no spin–orbit coupling and no counterpoise correction. The second continuum is C-PCM, with 1.2 times the van der Waals radii (1.32 Å for H, and at least 2.4 Å for metals) and no surface tensions. The values in a vacuum are on the same structures. There most ions with two or more negative charges don't bind their last electrons, which only the basis holds in. CCSD(T) is a composite estimate of its basis limit in a vacuum, with ωB97M-V's solvation energy added: Hartree–Fock in quadruple zeta, MP2's correlation extrapolated from triple and quadruple zeta (both by PySCF), and Psi4's DLPNO-CCSD(T) less its local MP2 in triple zeta, with its normal cut-offs, but for a tight one on pairs and looser ones on triples. The bases are jun-cc-pV(n+d)Z for H, B to F and Al to Cl, cc-pwCVnZ for the d block, and aug-cc-pwCVnZ less its highest diffuse shell for the heavier p block, with core potentials from Cu on. The d block's outer cores and the heavier p block's d shells are correlated, and other cores are frozen. On 14 small reactions of ours, the local approximation was 0.014 eV (0.6% of their mean size) from canonical CCSD(T) on average, and at most 0.04 eV (3%), and bound every complex a little too weakly.", "water": "With outer waters, a water molecule's chemical potential is the step from (H₂O)₁₂ to (H₂O)₁₃, by the means of about 16 searches of each. Without them, it's that of one molecule in the continuum, at 55.34 mol/L.", "properties": "Charges, spins and Wiberg's bond orders are of ωB97M-V's orbitals in SMD, in intrinsic atomic orbitals that are built on the free atoms' Hartree–Fock orbitals. The frontier levels are that calculation's too, where the lowest empty one is often a diffuse state, and the dipole is about the centre of mass.", "tests": "Of 464 species that were searched again with twice the starts, 13 came out over 14 kJ/mol lower with outer waters, which is 2.5 powers of ten in a constant, and 13 as much higher. The largest fall was 25 kJ/mol. Of 925 searches of outer waters on ions that had several, 1 ended over 25 kJ/mol above their middle one, or the lower of two. Such a stray is left out, but wouldn't be noticed in a complex with a ligand, which nearly always has only one. In 189 reactions with no outer waters, ωB97M-V/def2-QZVPPD was 2.9 kJ/mol from the main method on average (4.2% of their free energies' mean size). In 189 reactions with no outer waters, ωB97M-V by Psi4 was 0.9 kJ/mol from the main method on average (1.3% of their free energies' mean size).", "runs": "The runs below include those on rival forms, whose warnings needn't apply to the forms that are used."}, "results": [{"model": "with 12 outer waters", "equation": "[Au(H₂O)₄]³⁺ + C₃H₄N₂ ⇌ [Au(C₃H₄N₂)(H₂O)₃]³⁺ + H₂O", "known_error": "Against 553 binding constants that were measured, or follow from measured constants, ωB97M-V's values with 12 outer waters were 2.5 powers of ten off on average (50% of their mean size), with a mean error of +1.8. The other methods' average misses were: PBE0-D3(BJ) 3.3, r²SCAN-D4 2.9, CCSD(T) 2.5 (on 131). Between like-charged cases that differ only in the ion or the ligand, the 2741 changes were off by 67% of their measured mean size, and 92% of the 1754 of a power of ten or more had the right sign. Within one oxidation state, the 2708 changes were off by 67% of their measured mean size, and 92% of the 1736 of a power of ten or more had the right sign. The check of ωB97M-V, whose marks were 2 powers of ten, 50% and 85%, was missed. For the 270 with a ligand that we class, like this one, as binding by one donor, the mean error was +0.3, with a standard deviation of 1.9. Too few have this case's charges or this ion or this ligand to give an error for those.", "scatter": "Independent searches of one solute's outer waters scatter by about 6 kJ/mol, which here is a standard deviation of about 1.3 in the value.", "log₁₀ K of binding": {"ωB97M-V": 10.3, "PBE0-D3(BJ)": 9.9, "r²SCAN-D4": 9.3, "CCSD(T)": 11.4}, "agreement": "The 4 methods agree in sign, and span 2.1, or 20% of ωB97M-V's value. They share the structures and the model of the water, whose errors aren't in that spread."}, {"model": "with no outer waters", "equation": "[Au(H₂O)₄]³⁺ + C₃H₄N₂ ⇌ [Au(C₃H₄N₂)(H₂O)₃]³⁺ + H₂O", "known_error": "Against 553 binding constants that were measured, or follow from measured constants, ωB97M-V's values with no outer waters were 9.3 powers of ten off on average (185% of their mean size), with a mean error of +9.3. The other methods' average misses were: PBE0-D3(BJ) 10.0, r²SCAN-D4 10.1, LC-ωPBE-D3(BJ) 10.4, CCSD(T) 9.1 (on 188). Between like-charged cases that differ only in the ion or the ligand, the 2741 changes were off by 121% of their measured mean size, and 93% of the 1754 of a power of ten or more had the right sign. Within one oxidation state, the 2708 changes were off by 120% of their measured mean size, and 93% of the 1736 of a power of ten or more had the right sign. The check of ωB97M-V, whose marks were 2 powers of ten, 50% and 85%, was missed. For the 270 with a ligand that we class, like this one, as binding by one donor, the mean error was +6.9, with a standard deviation of 5.1. Too few have this case's charges or this ion or this ligand to give an error for those.", "log₁₀ K of binding": {"ωB97M-V": 15.8, "PBE0-D3(BJ)": 16.9, "r²SCAN-D4": 16.0, "LC-ωPBE-D3(BJ)": 17.5, "CCSD(T)": 16.9}, "agreement": "The 5 methods agree in sign, and span 1.7, or 11% of ωB97M-V's value. They share the structures and the model of the water, whose errors aren't in that spread.", "in_another_continuum": {"ωB97M-V in C-PCM": 21.6}}], "free_energy's_parts_kJ_per_mol": {"ωB97M-V energy in a vacuum": -340.5, "ωB97M-V SMD solvation": 242.6, "B3LYP-D4 nuclear motion, with spin and symmetry": 7.6, "total with no outer waters": -90.3, "ωB97M-V change to the model with outer waters": 31.4, "total with 12 outer waters": -58.9}, "species": [{"species": "[Au(H₂O)₄]³⁺", "spin": "singlet", "spins_tried": ["singlet"], "coordination_number": 4, "shape": "square planar", "bonds_to_the_centre": [{"donor": "H₂O", "B3LYP-D4_lengths_Å": [2.005, 2.006, 2.009, 2.01], "ωB97M-V_bond_orders": [0.42, 0.42, 0.41, 0.41]}], "ωB97M-V_charges_e": {"Au": 1.64, "H₂O, on average": 0.34}, "most_positive_proton": {"on": "O", "ωB97M-V_charge_e": 0.486, "B3LYP-D4_bond_length_Å": 0.983}, "ωB97M-V_levels_eV": {"highest filled": -14.018, "lowest empty": -3.319}, "ωB97M-V_dipole_D": 3.9, "ωB97M-V_SMD_solvation_energy_kJ_per_mol": -2178.4, "CCSD_T1_diagnostic": 0.0157, "B3LYP-D4_zero_point_energy_kJ_per_mol": 276.8, "B3LYP-D4_symmetric_stretch_of_the_bonds_to_the_centre_cm⁻¹": 516, "symmetry_number": 8, "searched": {"relaxations by the learned potential": 264, "constitutions ranked by DFT": 4, "forms that DFT began to relax": 7}, "its_clusters_with_outer_waters": [{"hydrogen_bonds_given_to_the_outer_waters": 8, "hydrogen_bonds_taken_from_them": 1, "ωB97M-V_charge_on_them_e": 1.13, "B3LYP-D4_bonds_to_the_centre_Å": {"H₂O": [1.992, 2.002, 2.002, 2.007]}, "ωB97M-V_chemical_potential_less_that_with_no_outer_waters_kJ_per_mol": -177.4}, {"hydrogen_bonds_given_to_the_outer_waters": 8, "hydrogen_bonds_taken_from_them": 0, "ωB97M-V_charge_on_them_e": 1.13, "B3LYP-D4_bonds_to_the_centre_Å": {"H₂O": [1.994, 1.999, 1.999, 2.001]}, "ωB97M-V_chemical_potential_less_that_with_no_outer_waters_kJ_per_mol": -181.1}, {"hydrogen_bonds_given_to_the_outer_waters": 8, "hydrogen_bonds_taken_from_them": 1, "ωB97M-V_charge_on_them_e": 1.11, "B3LYP-D4_bonds_to_the_centre_Å": {"H₂O": [1.993, 2.0, 2.009, 2.01]}, "ωB97M-V_chemical_potential_less_that_with_no_outer_waters_kJ_per_mol": -176.1}]}, {"species": "C₃H₄N₂", "spin": "singlet", "the_ligands'_movable_protons_are_on": {"ring N": 1}, "most_positive_proton": {"on": "N", "ωB97M-V_charge_e": 0.366, "B3LYP-D4_bond_length_Å": 1.018}, "ωB97M-V_most_negative_donor's_charge_e": -0.34, "ωB97M-V_levels_eV": {"highest filled": -9.419, "lowest empty": 1.356}, "ωB97M-V_dipole_D": 3.29, "ωB97M-V_SMD_solvation_energy_kJ_per_mol": -28.4, "CCSD_T1_diagnostic": 0.012, "B3LYP-D4_zero_point_energy_kJ_per_mol": 186.8, "symmetry_number": 1, "searched": {"relaxations by the learned potential": 132, "constitutions ranked by DFT": 1, "forms that DFT began to relax": 1}, "its_clusters_with_outer_waters": [{"hydrogen_bonds_given_to_the_outer_waters": 1, "hydrogen_bonds_taken_from_them": 2, "ωB97M-V_charge_on_them_e": -0.06, "ωB97M-V_chemical_potential_less_that_with_no_outer_waters_kJ_per_mol": 16.0}, {"hydrogen_bonds_given_to_the_outer_waters": 1, "hydrogen_bonds_taken_from_them": 2, "ωB97M-V_charge_on_them_e": -0.07, "ωB97M-V_chemical_potential_less_that_with_no_outer_waters_kJ_per_mol": 16.1}, {"hydrogen_bonds_given_to_the_outer_waters": 1, "hydrogen_bonds_taken_from_them": 2, "ωB97M-V_charge_on_them_e": -0.06, "ωB97M-V_chemical_potential_less_that_with_no_outer_waters_kJ_per_mol": 13.5}]}, {"species": "[Au(C₃H₄N₂)(H₂O)₃]³⁺", "spin": "singlet", "spins_tried": ["singlet"], "coordination_number": 4, "shape": "square planar", "opposite_each_other": ["H₂O and H₂O", "H₂O and ring N of C₃H₄N₂"], "bonds_to_the_centre": [{"donor": "ring N of C₃H₄N₂", "B3LYP-D4_lengths_Å": [1.98], "ωB97M-V_bond_orders": [0.53]}, {"donor": "H₂O", "B3LYP-D4_lengths_Å": [2.01, 2.013, 2.039], "ωB97M-V_bond_orders": [0.41, 0.4, 0.33]}], "ωB97M-V_charges_e": {"Au": 1.57, "C₃H₄N₂": 0.48, "H₂O, on average": 0.32}, "the_ligands'_movable_protons_are_on": {"ring N": 1}, "most_positive_proton": {"on": "O", "ωB97M-V_charge_e": 0.484, "B3LYP-D4_bond_length_Å": 0.982}, "ωB97M-V_levels_eV": {"highest filled": -10.651, "lowest empty": -2.882}, "ωB97M-V_dipole_D": 7.65, "ωB97M-V_SMD_solvation_energy_kJ_per_mol": -1933.4, "CCSD_T1_diagnostic": 0.0159, "B3LYP-D4_zero_point_energy_kJ_per_mol": 398.6, "symmetry_number": 2, "searched": {"relaxations by the learned potential": 176, "constitutions ranked by DFT": 4, "forms that DFT began to relax": 7}, "B3LYP-D4_harmonic_wavenumbers_cm⁻¹": "65i 33 77 83 126 139 174 210 230 233 286 301 499 508 518 540 601 619 711 745 769 774 905 910 922 934 950 964 973 1062 1083 1145 1230 1310 1405 1450 1541 1558 1582 1595 1602 3272 3279 3289 3562 3597 3609 3627 3671 3671 3695", "B3LYP-D4_atoms_Å": "Au 0.000 0.000 0.000; C 0.616 0.287 -4.042; C 1.902 0.657 -3.648; C 1.905 0.597 -2.253; N 0.683 0.205 -1.848; N -0.094 0.026 -2.934; H 0.159 0.185 -5.024; H 2.733 0.936 -4.290; H 2.691 0.808 -1.530; O 1.683 -1.003 0.464; O -1.640 1.023 -0.551; O -0.651 -0.213 1.921; H -1.065 -0.282 -2.852; H 1.691 -1.907 0.081; H 1.795 -1.101 1.434; H -2.411 0.827 0.025; H -1.492 1.993 -0.514; H -1.244 -0.987 2.025; H -1.147 0.568 2.246", "its_clusters_with_outer_waters": [{"hydrogen_bonds_given_to_the_outer_waters": 7, "hydrogen_bonds_taken_from_them": 0, "ωB97M-V_charge_on_them_e": 0.96, "B3LYP-D4_bonds_to_the_centre_Å": {"ring N of C₃H₄N₂": [2.006], "H₂O": [1.997, 1.998, 2.009]}, "ωB97M-V_chemical_potential_less_that_with_no_outer_waters_kJ_per_mol": -140.6}], "the_first_cluster's_B3LYP-D4_atoms_Å": "Au 0.000 0.000 0.000; C 0.852 1.107 -3.886; C 2.137 0.684 -3.550; C 2.046 0.239 -2.229; N 0.776 0.388 -1.808; N 0.062 0.916 -2.820; H 0.444 1.528 -4.803; H 3.024 0.696 -4.178; H 2.802 -0.173 -1.567; O 1.721 -0.889 0.484; O -1.656 0.974 -0.550; O -0.824 -0.358 1.797; H -0.944 1.154 -2.748; H 1.601 -1.841 0.871; H 2.190 -0.262 1.193; H -2.492 0.729 0.009; H -1.474 1.991 -0.367; H -0.308 -0.982 2.442; H -0.969 0.516 2.306; O -1.128 1.855 3.088; H -1.203 1.762 4.050; H -1.932 2.348 2.780; O -2.463 2.022 -3.318; H -3.241 1.895 -2.752; H -2.783 1.899 -4.225; O -1.002 4.297 -2.597; H -1.524 3.546 -2.958; H -0.125 4.208 -3.002; O 2.255 -0.259 4.614; H 3.015 -0.718 5.007; H 1.966 0.375 5.290; O -3.781 0.640 0.806; H -3.685 -0.021 1.510; H -3.740 1.515 1.261; O -3.151 3.108 1.811; H -2.566 3.449 1.097; H -3.680 3.857 2.124; O 0.998 2.881 1.674; H 1.374 3.694 2.047; H 0.297 2.602 2.311; O -1.149 3.394 -0.068; H -0.294 3.361 0.420; H -0.993 3.827 -0.950; O 0.315 -1.849 3.503; H -0.341 -2.176 4.172; H 0.992 -1.319 3.989; O 2.745 0.745 2.079; H 2.595 0.451 3.008; H 2.173 1.541 1.953; O 1.507 -3.205 1.518; H 0.897 -3.794 1.048; H 1.030 -2.918 2.337; O -1.508 -2.717 5.317; H -2.418 -2.662 4.986; H -1.396 -3.648 5.569"}], "run_times": ["a search by a learned potential (OrbMol-v2, with a cheap continuum), with single points by B3LYP-D4 in C-PCM water in PySCF, 3 runs (3 to 13 atoms): 18 to 88 s each on 8 vCPUs (AMD EPYC, Intel Xeon).", "relaxation of the likeliest forms by B3LYP-D4 in C-PCM water, in PySCF, 3 runs (3 to 13 atoms): 17 to 356 s each on 4 vCPUs (AMD EPYC).", "a search by a learned potential (OrbMol-v2, with a cheap continuum), with single points and forces by B3LYP-D4 in C-PCM water in PySCF, 2 runs (16 to 19 atoms): 75 to 383 s each on 8 vCPUs (AMD EPYC, Intel Xeon).", "relaxation of the likeliest forms by B3LYP-D4 in C-PCM water, in PySCF, 2 runs (16 to 19 atoms): 182 to 648 s each on 8 vCPUs (AMD EPYC).", "vibrations by B3LYP-D4 in C-PCM water, in PySCF, 3 runs (3 to 13 atoms): 5 to 308 s each on 4 vCPUs (AMD EPYC, Intel Xeon).", "def2-TZVPD single points in PySCF, in four functionals in SMD water, and in ωB97M-V also in C-PCM and a vacuum, 9 runs (3 to 19 atoms): 11 to 606 s each on 4 vCPUs (AMD EPYC, Intel Xeon).", "a search of outer waters by a learned potential (OrbMol-v2, with a cheap continuum), 7 runs (45 to 55 atoms): 633 to 1,239 s each on 32 vCPUs (AMD EPYC, Intel Xeon).", "relaxation with outer waters by B3LYP-D4 in C-PCM water, in PySCF, 7 runs (45 to 55 atoms): 387 to 935 s each on 16 vCPUs (AMD EPYC).", "vibrations with outer waters by B3LYP-D4 in C-PCM water, in PySCF, 11 runs (45 to 55 atoms): 932 to 2,102 s each on 32 vCPUs (AMD EPYC, Intel Xeon).", "def2-TZVPD single points in PySCF, in three functionals in SMD water, 7 runs (45 to 55 atoms): 629 to 1,921 s each on 16 vCPUs (AMD EPYC).", "vibrations by B3LYP-D4 in C-PCM water, in PySCF (19 atoms): 408 s on 16 vCPUs (AMD EPYC)."]}